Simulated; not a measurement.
{"formula": "Y4SiS3", "space_group": "Pm-3m", "property": "Bader charges", "method": {"name": "r²SCAN, with Bader's analysis of the density", "program": "our DFT code", "known_error": "In our tests on over 100 crystals, our DFT code's and VASP's mean charges of an element differed by 0.01 e in the median, and by about 0.3 e at most, in perchlorates, where our DFT code's match a calculation with all the electrons."}, "notes": ["Sites are numbered by element in the order of the structure's list, and are given only where an element's atoms differ by 0.05 e or more.", "A Bader charge is not an oxidation state: in a salt it's usually smaller, and in an alloy it also counts how the atoms share the space.", "Our own script averages the atoms' charges, and gives any maximum of the density on a bond between two like atoms of a non-metal or metalloid to those atoms.", "Electrons between the atoms, as in an electride, count as an atom's unless the density has a maximum there."], "caution": "The crystal's structure or ground state is in some doubt; see the notes after the results.", "structure": {"cell": {"a": 5.617}, "sites": [["Y", "1a", 0, 0, 0], ["Y", "3c", 0, 0.5, 0.5], ["Si", "1b", 0.5, 0.5, 0.5], ["S", "3d", 0.5, 0, 0]], "relaxed_in": "r²SCAN", "starting_structure": "a calculated one from the Alexandria database"}, "values": {"mean_charges_e": {"Y": 1.75, "Si": -2.09, "S": -1.64}, "charges_of_unlike_sites_e": {"Y1": 1.8, "Y2": 1.73}, "mean_basin_volumes_Å3": {"Y": 15.5, "Si": 32.5, "S": 27.6}}, "ground_state": {"method": "r²SCAN", "program": "our DFT code", "energy_above_hull_meV_per_atom": 11, "magnetic_order": "none"}, "notes_on_the_results": {"notes": ["The remaining notes are on the crystal's structure and ground state.", "The crystal lies 11 meV per atom above another structure of this formula, one from the Materials Project in space group I4/mmm."]}, "run_times": {"this_property": ["Our DFT code, r²SCAN single point with Bader charges (8 atoms, 500 k-points): 9 s on 4 vCPUs (Intel Xeon)."]}}